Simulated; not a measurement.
{"formula": "SrEu(OH)2I2", "space_group": "Cm", "property": "refractive index and optical absorption", "method": {"name": "r²SCAN by independent particles, moved to HSE06's gap, without excitons, local fields, phonons or spin–orbit coupling", "program": "dft", "known_error": "We have no test on magnets, and in our tests on 54 other crystals with direct gaps over 1.2 eV, it missed the refractive index measured below the gap by 3% on average."}, "notes": ["The onsets share the error of HSE06's gap. In our tests on three rock-salt chalcogenides of divalent europium, HSE06's gap was 1 to 1.5 eV narrower than the measured one, and we have no test on its other compounds.", "The remaining notes are on the crystal's structure and ground state.", "r²SCAN can make the volume of a compound of divalent Eu 5% too small.", "r²SCAN puts europium's filled 4f states too high, so the real gap may be much wider than r²SCAN's.", "With spin–orbit coupling a gap in r²SCAN is usually too narrow, so it needn't be nearer the real one than the gap without.", "r²SCAN can choose the wrong magnetic order, or give one to a crystal that really has none."], "caution": "Some of these results are doubtful; see the notes after them.", "structure": {"cell": {"a": 12.074, "b": 4.373, "c": 7.518, "beta": 108.3}, "sites": [["Sr", "2a", 0, 0, 0], ["Eu", "2a", 0.4024, 0, 0.5607], ["O", "2a", 0.541, 0, 0.8794], ["O", "2a", 0.8607, 0, 0.6776], ["H", "2a", 0.6226, 0, 0.8893], ["H", "2a", 0.7786, 0, 0.6648], ["I", "2a", 0.1014, 0, 0.4781], ["I", "2a", 0.3025, 0, 0.0885]], "relaxed_in": "r²SCAN", "starting_structure": "a calculated one from the Open Quantum Materials Database"}, "values": {"refractive_index_at_long_wavelengths": 1.8, "electronic_permittivity": 3.23, "refractive_index_at_589_nm": 1.84, "refractive_index_at_589_nm_by_polarisation": {"at 7° from c": 1.83, "along b": 1.84, "nearly perpendicular to the bc plane": 1.86}, "birefringence_at_long_wavelengths": 0.022, "birefringence_at_589_nm": 0.022, "abbe_number": 22, "onset_of_direct_absorption_at_1_per_μm_eV": 3.29, "onset_above_band_gap_eV": 0.61, "onset_of_direct_absorption_at_10_per_μm_eV": 7.02, "direct_absorption_at_589_nm_per_μm": 0, "efficiency_of_an_ideal_solar_cell_0.5_μm_thick_by_direct_absorption_percent": 2.4}, "ground_state": {"method": "r²SCAN", "program": "dft", "energy_above_hull_meV_per_atom": 1, "magnetic_order": "ferromagnetic", "kind_of_order_is_decided_in_this_method": false}, "notes_on_the_results": {"notes": ["Every transition is moved up by 1.83 eV, which makes the least direct gap 2.76 eV, as in HSE06. The band gap in HSE06 is 2.68 eV, and without phonons nothing is absorbed between the two.", "The transition across r²SCAN's least direct gap, at Γ, is weak: its Kane energy 2|p|²/m is 0.02 eV, as a mean over polarisations. That is summed over the 2 transitions within about 0.03 eV of the lowest. No transition at that point up to 3.0 eV higher has a mean Kane energy of 1 eV.", "Direct absorption that is under 1 per μm, but can still matter in a thick piece, begins at the least direct gap of 2.76 eV.", "The polarisations' onsets lie close together: their spread, from where one reaches 1 per μm to where all do, is 0.07 eV.", "Up to 10 eV, the mean ε₂, smoothed by 0.1 eV, has peaks of 0.90 at 3.7 eV and 6.0 at 8.5 eV.", "Sunlight (AM1.5G) offers 4.2 mA/cm² above the band gap of 2.68 eV, of which a film 500 nm thick on a mirror, with no reflection at its front, absorbs 1.1 by direct transitions. With only the radiative loss of a perfect absorber with that gap, a film's efficiency would be 2.4%. That is as uncertain as the absorption near the edge.", "The shift exceeds the gap that it corrects, so the strength of the absorption near the edge is uncertain. Where that absorption is strong, the index is uncertain too, even at long wavelengths. In a magnet one shift for all transitions is crude, and those within an ion's own shell, which colour many such crystals, are missing. If p, d or f levels of I form a band edge, spin–orbit coupling mixes them, which can brighten a weak or forbidden transition, though not one that parity forbids. r²SCAN misplaces the f levels of Eu, so the transitions from or to them are unreliable.", "Spin–orbit coupling, which is left out, narrows the band gap by an estimated 0.24 eV, and may move the onsets by as much. The Abbe number would be lower, with the edge so near to blue light.", "The remaining notes are on the crystal's structure and ground state.", "The magnetic order is undecided, since the lowest states are too close to rank with confidence.", "The gap depends on the order: in r²SCAN and on the same k-points, another state, with opposed spins and no net moment, has a gap that is 0.08 eV wider."]}, "run_times": {"this_property": ["HSE06 single point with band energies (8 atoms, 36 k-points, bands at 4 k-points, spin-polarised): 53 s on 16 vCPUs (Intel Xeon).", "r²SCAN single point with independent-particle optics (8 atoms, 240 k-points, 94 bands, k·p interpolation between the k-points, spin-polarised): 73 s on 16 vCPUs (Intel Xeon).", "r²SCAN single point with independent-particle optics (8 atoms, 240 k-points, 1 k-point for the optics, 30 empty bands, spin-polarised): 80 s on 16 vCPUs (Intel Xeon).", "Together these used 55 vCPU-minutes."]}}